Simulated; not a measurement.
{"formula": "RuSi64", "space_group": "P-43m", "property": "electric field gradients and quadrupole couplings", "method": {"name": "r²SCAN", "program": "dft", "known_error": "In our tests on 74 crystals, none a known magnet or with a U, 83 quadrupole couplings lay typically 10% from the measured ones, but small ones can be far off, and in four salts with nearly degenerate d orbitals Fe's Mössbauer splittings were mostly 1.6 to 3 times too large."}, "notes": ["The gradients are for atoms at rest. Vzz is the tensor's principal value of largest size. A coupling is the size of eQVzz/h, for the isotope's tabulated quadrupole moment Q (Stone, IAEA, INDC(NDS)-0833, 2021). A site's number counts its element's sites in the structure's order.", "The remaining notes are on the crystal's structure and ground state.", "In an intermetallic compound, boride, carbide or silicide of a transition metal, the gap in r²SCAN can be too wide as well as too narrow.", "r²SCAN can choose the wrong magnetic order, or give one to a crystal that really has none."], "caution": "Some of these results are doubtful; see the notes after them.", "values": {"sites": {"Ru": {"Vzz_1e21_V_per_m2": 0.09, "asymmetry": 0.0, "isotope": "101Ru", "quadrupole_coupling_size_MHz": 0.996, "highest_NQR_line_MHz": 0.299}, "Si1": {"Vzz_1e21_V_per_m2": -2.44, "asymmetry": 0.02, "Vzz_axis": "along ⟨111⟩ (along its bonds to Ru and Si)"}, "Si2": {"Vzz_1e21_V_per_m2": 0.82, "asymmetry": 0.0, "Vzz_axis": "along ⟨111⟩ (towards a neighbouring Si)"}, "Si3": {"Vzz_1e21_V_per_m2": 0.01, "asymmetry": 0.06, "Vzz_axis": "along ⟨111⟩ (towards a neighbouring Si)"}, "Si4": {"Vzz_1e21_V_per_m2": -0.02, "asymmetry": 0.13, "Vzz_axis": "along ⟨111⟩ (towards a neighbouring Si)"}, "Si5": {"Vzz_1e21_V_per_m2": 1.79, "asymmetry": 0.81, "Vzz_axis": "along ⟨100⟩"}, "Si6": {"Vzz_1e21_V_per_m2": 0.048, "asymmetry": 0.72, "Vzz_axis": "along ⟨110⟩"}, "Si7": {"Vzz_1e21_V_per_m2": -0.142, "asymmetry": 0.54}, "Si8": {"Vzz_1e21_V_per_m2": 0.3, "asymmetry": 0.92, "Vzz_axis": "at 16° to its shortest bond (to Si)"}, "Si9": {"Vzz_1e21_V_per_m2": 0.133, "asymmetry": 0.58, "Vzz_axis": "at 14° to its shortest bond (to Si)"}}}, "structure": {"cell": {"a": 10.895}, "sites": [["Ru", "1a", 0, 0, 0], ["Si", "4e", 0.1294, 0.1294, 0.1294], ["Si", "4e", 0.2526, 0.2526, 0.2526], ["Si", "4e", 0.6249, 0.6249, 0.6249], ["Si", "4e", 0.7497, 0.7497, 0.7497], ["Si", "6f", 0.2501, 0, 0], ["Si", "6g", 0.2501, 0.5, 0.5], ["Si", "12h", 0.2496, 0.5, 0], ["Si", "12i", 0.1252, 0.1252, 0.6258], ["Si", "12i", 0.3756, 0.3756, 0.1245]], "relaxed_in": "r²SCAN", "starting_structure": "a calculated one from the Open Quantum Materials Database"}, "ground_state": {"method": "r²SCAN", "program": "dft", "energy_above_hull_meV_per_atom": 50, "magnetic_order": "antiferromagnetic", "kind_of_order_is_decided_in_this_method": false}, "notes_on_the_results": {"notes": ["By Löwdin's projections, Si1's p orbital along the axis of Vzz holds 0.98 electrons, and the two across it 0.90 each on average; Si2's p orbital along the axis of Vzz holds 0.90 electrons, and the two across it 0.94 each on average; Si5's p orbital along the axis of Vzz holds 0.90 electrons, and the two across it 0.97 each on average. These counts move charge from anions to cations, so they compare only between sites with like neighbours, and to about 0.03 electron. In our tests an imbalance of under 0.2 electron followed the gradient poorly.", "The gradients are those of the magnetic state, whose order, uneven filling of the orbitals or slight distortion can give a site a gradient or an asymmetry that the structure's symmetry forbids. Where it makes a site's atoms differ, the largest is given. Vzz runs from −0.142 to −0.137 at Si7 and from +0.128 to +0.133 at Si9. An NQR line leaves out the hyperfine field of that order, which would split it.", "Where the asymmetry is near 1, Vzz's sign and axis say little.", "The remaining notes are on the crystal's structure and ground state.", "The ground state leaves out spin–orbit coupling, which is strong on Ru, and can change or remove the moments, and with them the order and any gap."]}, "run_times": {"this_property": ["r²SCAN single point with electric field gradients (130 atoms, 16 k-points, spin-polarised): 2.8 min on 16 vCPUs (AMD EPYC).", "r²SCAN single point (130 atoms, 16 k-points, spin-polarised): 4.5 min on 16 vCPUs (AMD EPYC).", "Together these used 1.9 vCPU-hours."]}}